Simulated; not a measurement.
{"formula": "NaSn2(PO4)3", "space_group": "R-3c", "property": "point defect", "of": {"defect": "Tb on Na's site"}, "method": {"name": "HSE06 supercell at one k-point, with the atoms held where r²SCAN left them after a search in PBEsol, and corrected for its size, with the 4f electrons of Tb held in the core, as many as Tb³⁺ has", "program": "VASP 6.6.1, with our DFT code for the band gap and the permittivities, and pydefect 0.10.1 for the correction", "known_error": "This sort of defect wasn't checked systematically, but donors' levels deeper than 0.1 eV were 0.3 eV from measured ones on average, and anion vacancies' 0.5 eV; any level at which the 4f shell of Tb gains or loses an electron is missing, and so is any charge that needs one."}, "notes": ["Charges from +2 to 0 were calculated, in a supercell of 108 atoms whose images lie 8.9 Å apart. There, at one mean-value k-point, away from Γ, VASP relaxed eleven defect structures with PBEsol, and then, with r²SCAN, the best at each charge that the defect held. A relaxation stops, often at its first step in the second functional, once it is predicted to gain under 4 meV more in the first or 8 meV in the second, and that gain is counted. One that runs out of steps may have up to 50 meV left. The size correction (after Kumagai and Oba) uses a static permittivity of 6.2 to 6.7 by axis.", "VASP then ran HSE06 on three of the defect's structures and on the perfect cell, with the atoms held. Those are the states that were stable in r²SCAN or might become so, and the hybrid hasn't tested any other charge. The valence-band top is the perfect cell's highest level, moved by r²SCAN's step from its k-point to the true top, and the gap of 5.4 eV is HSE06's by our DFT code. These values leave out spin–orbit coupling, which hardly changes the ground state's gap.", "Only the nearest neighbours are listed, so longer bonds may be left out.", "The remaining notes are on the crystal's structure and ground state.", "The gap in r²SCAN is typically 20 to 30% too narrow, by our tests."], "caution": "Some of these results are doubtful; see the notes after them.", "structure": {"cell": {"a": 8.673, "c": 22.231}, "sites": [["Na", "6b", 0, 0, 0], ["Sn", "12c", 0, 0, 0.1452], ["P", "18e", 0.2926, 0, 0.25], ["O", "36f", 0.0182, 0.2053, 0.1929], ["O", "36f", 0.0222, 0.1887, 0.9146]], "relaxed_in": "r²SCAN", "starting_structure": "a calculated one from the Materials Project"}, "values": {"host_band_gap_eV": 5.36, "stable_charges": [2, 0], "further_charges_may_be_stable": true, "transition_levels": [{"charges": "+2/0", "above_valence_band_eV": 3.11, "below_conduction_band_eV": 2.25}]}, "ground_state": {"method": "r²SCAN", "program": "our DFT code", "energy_above_hull_meV_per_atom": 0, "magnetic_order": "none"}, "notes_on_the_results": {"notes": ["As the Fermi level rises through the gap, the defect's charge goes from +2 to 0. (+2/0) lies 3.11 eV above the valence-band top and 2.25 eV below the conduction-band bottom. It takes more than one electron at once (negative U), and there the charge +1 lies 0.49 eV higher. No negative state was found to be stable in the gap.", "Counting from the valence-band top, the study from r²SCAN's energies, in the same gap, has (+2/0) at 3.08 eV.", "At a charge of +2, it has 6 O at 2.34 to 2.38 Å, where Na had 6 O at 2.45 Å. At a charge of 0, it has 6 O at 2.16 to 2.51 Å, where Na had 6 O at 2.45 Å, and lies 0.5 Å off the site, and 2 O atoms have moved 1.7 to 1.8 Å off their sites.", "At a charge of 0 at least one starting structure didn't settle, or rearranged the whole cell, and is left out. The 4f electrons of Tb are held in the core, so any band edge, level or trapping that they would bring is left out. No run was made at a negative charge, since the search stops where PBEsol shows no level of the defect's own for more electrons, so such a state isn't ruled out.", "HSE06 often makes so wide a gap too narrow, by a few tenths of an eV or, in the widest, by over 2 eV, so levels may lie further from one edge or both than is given, and one just inside the true gap may be missed.", "Another form of this crystal is 1 meV per atom lower, so this one may be unstable to a distortion that this supercell can't hold."]}, "run_times": {"this_property": ["Our DFT code, r²SCAN single point (36 atoms, 25 k-points): 17 s on 4 vCPUs (Intel Xeon).", "Our DFT code, HSE06 single point (36 atoms, 16 k-points): 93 s on 16 vCPUs (Intel Xeon).", "Our DFT code, r²SCAN single point with band energies (36 atoms, 50 k-points, bands at 4 k-points): 30 s on 16 vCPUs (Intel Xeon).", "Our DFT code, r²SCAN DFPT Γ-point phonons, permittivity and Born charges with their ground state (36 atoms, 25 k-points, further k-points of its own for the field's response): 47 s on 16 vCPUs (AMD EPYC).", "pydefect, finite-size charge corrections, 11 runs: 2 to 4 s each on 4 vCPUs (AMD EPYC), summing to 32 s.", "Its runs, timed or not, include those on the perfect crystal, and the semilocal search for the defect's structures."]}}